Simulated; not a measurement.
{"formula": "Y2NiRhGa4", "space_group": "Amm2", "property": "plasma frequency and Fermi velocity", "method": {"name": "r²SCAN", "program": "The DFT code and BoltzTraP2 26.3.1", "known_error": "In our tests on 28 metals, its plasma frequencies missed the measured ones by 13% in the median and were mostly too high, most of all in the magnets Fe and FeSn, at 1.7 and 2.6 times the measured."}, "notes": ["BoltzTraP2 interpolated the bands from 1672 irreducible k-points. The sums over the Fermi surface are at 300 K, without spin–orbit coupling. The plasma frequency is Drude's, unscreened. All electrons are taken to have one mean free path λ, which isn't calculated. Correlations that make electrons heavier are left out."], "values": {"plasma_frequency_eV": 3.93, "rms_fermi_velocity_1e5_m_per_s": 4.54, "resistivity_times_mean_free_path_1e-16_ohm_m2": 15.7, "lowest_plasma_frequency_eV": 2.93, "highest_plasma_frequency_eV": 4.87, "resistivity_times_mean_free_path_along_best_axis_1e-16_ohm_m2": 10.5, "resistivity_times_mean_free_path_along_worst_axis_1e-16_ohm_m2": 26.3}, "structure": {"cell": {"a": 6.724, "b": 4.152, "c": 10.139}, "sites": [["Y", "2a", 0, 0, 0], ["Y", "2b", 0.5, 0, 0.1453], ["Ni", "2a", 0, 0, 0.2825], ["Rh", "2b", 0.5, 0, 0.8626], ["Ga", "4c", 0.1882, 0, 0.7154], ["Ga", "4c", 0.2977, 0, 0.4273]], "relaxed_in": "r²SCAN", "starting_structure": "a calculated one from the Open Quantum Materials Database"}, "ground_state": {"method": "r²SCAN", "program": "dft", "energy_above_hull_meV_per_atom": 18, "magnetic_order": "none"}, "notes_on_the_results": {"notes": ["The plasma frequency is 4.87 eV along b, 3.76 along c and 2.93 along a, with a root mean square of 3.93. On their own k-mesh, these sums have 0.51 states per eV and atom at the Fermi level.", "The resistivity times λ is 10.5 × 10⁻¹⁶ Ω m² along b, 17.3 along c and 26.3 along a, with a harmonic mean of 15.7."]}, "run_times": {"this_property": ["r²SCAN single point with band energies (8 atoms, 320 k-points, bands at 102 k-points): 31 s on 4 vCPUs (AMD EPYC).", "r²SCAN single point with band energies, 6 runs (8 atoms, 320 k-points): from 17 s (bands at 261 k-points) to 43 s (bands at 1,672 k-points) on 16 vCPUs (AMD EPYC), summing to 2.3 min.", "BoltzTraP2, band interpolation and Boltzmann transport, 4 runs (8 atoms, 5 bands): from 3 s (102 irreducible k-points) to 13 s (1,672 irreducible k-points) on 4 vCPUs (AMD EPYC), summing to 25 s.", "Together these used 40 vCPU-minutes."]}}